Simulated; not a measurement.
{"formula": "LaCu11Ga", "space_group": "C2/m", "property": "optical response and colour of a metal", "method": {"name": "r²SCAN", "program": "dft", "known_error": "In our tests on 21 metals, its reflectance near 633 nm missed the measured one by 4 percentage points in the median, but by 19 to 28 in copper, TiN and AuAl₂, and in an earlier test by 38 in VN."}, "notes": ["The spectrum is that of independent particles, without local fields or spin–orbit coupling. The free electrons' damping isn't calculated, but taken as 0.1 eV. The transitions between bands are smeared by 0.1 eV, and their lifetimes, which would smooth peaks and dips, are left out.", "A reflectance is a flat surface's at normal incidence, and the colour is that of its mirror reflection in daylight. They and ε are means over polarisations. The film is free-standing and has that mean ε, and the sunlight is AM1.5G. The sphere is far smaller than the wavelength, and a value for a range is a mean over photon energy.", "r²SCAN puts the filled d bands of Cu too high, so any transitions from them begin too low, in a true metal by some tenths of an eV. r²SCAN misplaces the f levels of La, so the transitions from or to them are unreliable.", "The lowest plasmon is taken as the first energy at which ε₁ rises through zero with an ε₂ under 2, or under 5 if that zero is sharp. The strongest peak of energy loss can lie far higher. Over 8 eV ε₁ often grazes zero, so the plasmon can be many eV wide, and another zero could have counted. Its energy hasn't been tested against measurement."], "values": {"unscreened_plasma_energy_of_free_electrons_eV": 4.36, "least_unscreened_plasma_energy_over_polarisations_eV": 3.59, "polarisation_of_plasmon_and_onset": "in the direction in which the crystal conducts best", "lowest_plasmon_eV": 12.41, "interband_onset_eV": null, "reflectance_percent": {"450 nm": 55, "550 nm": 60, "633 nm": 71, "650 nm": 71}, "permittivity_at_633_nm": {"ε1": -12, "ε2": 15}, "interband_ε2": {"0.5 eV": 112, "0.75 eV": 86, "1 eV": 52, "1.25 eV": 39, "1.5 eV": 26, "2 eV": 14, "3 eV": 12, "5 eV": 5.9}, "plasmonic_quality_−ε1/ε2_at_633_nm": 0.81, "colour_CIELAB": {"L*": 83, "a*": 5, "b*": 6, "C*": 8}, "sunlight_absorbed_by_an_opaque_piece_percent": 30, "daylight_through_a_10_nm_film_percent": 30, "width_of_hyperbolic_range_eV": 0.0, "absorption_of_a_small_sphere_in_water_um2_per_um3": {"400 to 700 nm": 19, "700 to 1350 nm": 3.0}, "mean_interband_ε2_from_800_to_2500_nm": 60}, "structure": {"cell": {"a": 4.821, "b": 11.917, "c": 6.573, "beta": 110.44}, "sites": [["La", "2a", 0, 0, 0], ["Cu", "2c", 0, 0, 0.5], ["Cu", "4e", 0.25, 0.25, 0], ["Cu", "8j", 0.1121, 0.3827, 0.2318], ["Cu", "8j", 0.1631, 0.1809, 0.3545], ["Ga", "2d", 0, 0.5, 0.5]], "relaxed_in": "r²SCAN", "starting_structure": "a calculated one from the Alexandria database"}, "ground_state": {"method": "r²SCAN", "program": "dft", "energy_above_hull_meV_per_atom": 41, "magnetic_order": "none"}, "notes_on_the_results": {"notes": ["The free electrons' plasma energy is 4.36 eV (4.7 nearly perpendicular to the ab plane, 4.7 along b and 3.6 at 6° from a). The plasmon is given for light polarised in the direction in which the crystal conducts best. With the transitions between bands, the lowest plasmon lies at 12.41 eV, where that polarisation's ε₁ rises through zero and ε₂, with the free electrons' part, is 1.4.", "For light polarised in the direction in which the crystal conducts best, the ε₂ of the transitions between bands is already over 1 at 0.3 eV, the lowest energy that is looked at, so no onset is given. A clear window, in which it stays under 1 just above the plasmon, is looked for only where the plasmon lies under 5 eV.", "At 633 nm, by axis, ε is −14 + 9.7i along b, −13 + 12i perpendicular to the ab plane and −8.8 + 23i along a. Depending on the polarisation, the reflectance runs from 64 to 76%, a contrast of 12 points.", "The absorption of a small sphere of it in water has no strong, clear peak between 0.5 and 5 eV, but rises to 82 μm² per μm³ by 5 eV. The sphere's plasmon needs ε₁ near −3.5 and a small ε₂.", "From 0.88 eV to 1.15 eV, ε₁ is negative for one polarisation and positive for another. But to count as hyperbolic it has to be larger in size than ε₂ in both, and no such range is 0.05 eV wide. Within that stretch it comes nearest at 1.00 eV, where ε is −63 + 52i along b and 3.5 + 53i at 4° from a."]}, "run_times": {"this_property": ["r²SCAN single point with independent-particle optics (13 atoms, 375 k-points, 186 bands, k·p interpolation between the k-points): 70 s on 16 vCPUs (AMD EPYC)."]}}